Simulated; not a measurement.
{"formula": "Y2ScN3", "space_group": "P-3m1", "property": "point defect", "of": {"defect": "interstitial N"}, "method": {"name": "HSE06 supercell at one k-point, with the atoms held where r²SCAN left them after a search in PBEsol, and corrected for its size", "program": "VASP 6.6.1, with our DFT code for the band gap and the permittivities, our DFT code for the step to the valence-band top, and pydefect 0.10.1 for the correction", "known_error": "This sort of defect wasn't checked systematically, but donors' levels deeper than 0.1 eV were 0.3 eV from measured ones on average, and anion vacancies' 0.5 eV. Any check of this hybrid's levels against measurement, here or in the notes, used r²SCAN's step from the supercell's highest filled level to the valence-band top. None was repeated with the hybrid's own step, which is used here. That step is calculated in our DFT code, and is taken to be the same in VASP."}, "notes": ["Charges from +3 to −3 were calculated, in a supercell of 54 atoms whose images lie 10.1 Å apart. There, at one mean-value k-point, away from Γ, VASP relaxed 25 defect structures with PBEsol, and then, with r²SCAN, the best at each charge that the defect held. A relaxation stops, often at its first step in the second functional, once it is predicted to gain under 4 meV more in the first or 8 meV in the second, and that gain is counted. One that runs out of steps may have up to 50 meV left. The size correction (after Kumagai and Oba) uses a static permittivity of 67 to 70 by axis.", "Each charge's spin was chosen at a k-point that splits degenerate levels, and in PBEsol unless another came close there, so a higher one may be the true one. Only its likeliest places were calculated, so a lower one may have been missed. Only the nearest neighbours are listed, so longer bonds may be left out."], "caution": "Some of these results are doubtful; see the notes after them.", "values": {"host_band_gap_eV": 0.99, "stable_charges": [2, 1, 0, -1], "transition_levels": [{"charges": "+2/+1", "above_valence_band_eV": 0.18, "below_conduction_band_eV": 0.81}, {"charges": "+1/0", "above_valence_band_eV": 0.74, "below_conduction_band_eV": 0.26}, {"charges": "0/-1", "above_valence_band_eV": 0.8, "below_conduction_band_eV": 0.19}]}, "structure": {"cell": {"a": 3.373, "c": 8.256}, "sites": [["Y", "2d", "1/3", "2/3", 0.3266], ["Sc", "1a", 0, 0, 0], ["N", "1b", 0, 0, 0.5], ["N", "2d", "1/3", "2/3", 0.8458]], "relaxed_in": "r²SCAN", "starting_structure": "a calculated one from the Open Quantum Materials Database"}, "ground_state": {"method": "r²SCAN", "program": "our DFT code", "energy_above_hull_meV_per_atom": 51, "magnetic_order": "none"}, "notes_on_the_results": {"notes": ["VASP then ran HSE06 on five of the defect's structures and on the perfect cell, with the atoms held. Those are the states that were stable in r²SCAN or might become so, and the hybrid hasn't tested any other charge. The valence-band top is the perfect cell's highest level, moved by HSE06's own step from its k-point to the true top, and the gap of 1.0 eV is HSE06's by our DFT code. The step from the perfect cell's highest filled level to the valence-band top is 0.43 eV, by two HSE06 runs in our DFT code on r²SCAN's structures: the perfect supercell at its one k-point, and the crystal's own cell on a k-mesh. Having only one k-point shifts that level, usually downwards through the exact exchange, and counting the step from it cancels that error.", "As the Fermi level rises through the gap, the defect's charge goes from +2 to +1, then 0, then −1. (+2/+1) lies 0.18 eV above the valence-band top and 0.81 eV below the conduction-band bottom. (+1/0) lies 0.74 eV above the valence-band top and 0.26 eV below the conduction-band bottom. (0/−1) lies 0.80 eV above the valence-band top and 0.19 eV below the conduction-band bottom.", "Counting from the valence-band top, the study from r²SCAN's energies, in the same gap, has (+2/+1) at 0.39 eV; (+1/0) at 0.78 eV; (0/−1) at 0.89 eV. That study's figures are by VASP.", "At a charge of −1, it has 1 N at 1.33 Å. At a charge of 0, with one unpaired electron and 55% of the atoms' spin on two N, it has 1 N at 1.30 Å. At a charge of +1, with two unpaired electrons and 65% of the atoms' spin on two N, it has 1 N at 1.28 Å. At a charge of +2, with one unpaired electron and 69% of the atoms' spin on two N, it has 1 N at 1.21 Å.", "At a charge of +1, HSE06 leaves a force of 2.3 eV/Å, net of any in the perfect cell, on an atom, so that state might gain up to some tenths of an eV by relaxing.", "That near the valence-band top, and at so high a charge, (+2/+1) may not lie in the gap at all, given the error of the correction for the cell's size.", "The charge 0 is stable by only 0.03 eV, which is within this method's error, so it may not be stable at all.", "The remaining notes are on the crystal's structure and ground state.", "In r²SCAN, a gap as narrow as this crystal's is often half the real one, or less."]}, "run_times": {"this_property": ["Our DFT code, r²SCAN single point (6 atoms, 144 k-points): 4 s on 4 vCPUs (Intel Xeon 6975P-C).", "Our DFT code, HSE06 single point with band energies (6 atoms, 243 k-points, bands at 1 k-point): 21 s on 16 vCPUs (AMD EPYC).", "Our DFT code, r²SCAN single point with band energies (6 atoms, 243 k-points, bands at 4 k-points): 7 s on 4 vCPUs (Intel Xeon Platinum 8488C).", "Our DFT code, r²SCAN DFPT Γ-point phonons, permittivity and Born charges with their ground state (6 atoms, 243 k-points, 1,125-point k-mesh for the density and further k-points of its own for the field's response): 87 s on 4 vCPUs (AMD EPYC 9R45).", "pydefect, finite-size charge corrections, 33 runs: 1 to 3 s each on 4 vCPUs, summing to 67 s.", "Our DFT code, HSE06 single point of the perfect supercell for the step to the valence-band top (54 atoms, 1 k-point): 12 s on 16 vCPUs (Intel Xeon).", "Our DFT code, HSE06 single point with band edges for the step to the valence-band top (6 atoms, 243 k-points): 9 s on 16 vCPUs (Intel Xeon).", "Its runs, timed or not, include those on the perfect crystal, and the semilocal search for the defect's structures."]}}